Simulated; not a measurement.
{"formula": "Hf2ZrIrCu2Al3", "space_group": "Amm2", "property": "optical response and colour of a metal", "method": {"name": "r²SCAN", "program": "dft", "known_error": "In our tests on 21 metals, its reflectance near 633 nm missed the measured one by 4 percentage points in the median, but by 19 to 28 in copper, TiN and AuAl₂, and in an earlier test by 38 in VN."}, "notes": ["The spectrum is that of independent particles, without local fields or spin–orbit coupling. The free electrons' damping isn't calculated, but taken as 0.1 eV. The transitions between bands are smeared by 0.1 eV, and their lifetimes, which would smooth peaks and dips, are left out.", "A reflectance is a flat surface's at normal incidence, and the colour is that of its mirror reflection in daylight. They and ε are means over polarisations. The film is free-standing and has that mean ε, and the sunlight is AM1.5G. The sphere is far smaller than the wavelength, and a value for a range is a mean over photon energy.", "r²SCAN puts the filled d bands of Cu too high, so any transitions from them begin too low, in a true metal by some tenths of an eV.", "The lowest plasmon is taken as the first energy at which ε₁ rises through zero with an ε₂ under 2, or under 5 if that zero is sharp. The strongest peak of energy loss can lie far higher. Over 8 eV ε₁ often grazes zero, so the plasmon can be many eV wide, and another zero could have counted. Its energy hasn't been tested against measurement."], "structure": {"cell": {"a": 4.069, "b": 11.307, "c": 6.488}, "sites": [["Hf", "4d", 0, 0.2095, 0], ["Zr", "2a", 0, 0, 0.3697], ["Ir", "2a", 0, 0, 0.7945], ["Cu", "4e", 0.5, 0.1685, 0.2897], ["Al", "2b", 0.5, 0, 0.0378], ["Al", "4e", 0.5, 0.123, 0.6666]], "relaxed_in": "r²SCAN", "starting_structure": "a calculated one from the Open Quantum Materials Database"}, "values": {"unscreened_plasma_energy_of_free_electrons_eV": 3.08, "least_unscreened_plasma_energy_over_polarisations_eV": 2.6, "polarisation_of_plasmon_and_onset": "along a", "lowest_plasmon_eV": 16.54, "interband_onset_eV": null, "reflectance_percent": {"450 nm": 48, "550 nm": 51, "633 nm": 52, "650 nm": 51}, "permittivity_at_633_nm": {"ε1": 2.8, "ε2": 21}, "interband_ε2": {"0.5 eV": 43, "0.75 eV": 28, "1 eV": 29, "1.25 eV": 29, "1.5 eV": 24, "2 eV": 21, "3 eV": 13, "5 eV": 8.8}, "colour_CIELAB": {"L*": 76, "a*": 1, "b*": 4, "C*": 4}, "sunlight_absorbed_by_an_opaque_piece_percent": 46, "daylight_through_a_10_nm_film_percent": 26, "width_of_hyperbolic_range_eV": 0.0, "absorption_of_a_small_sphere_in_water_um2_per_um3": {"400 to 700 nm": 15, "700 to 1350 nm": 5.7}, "mean_interband_ε2_from_800_to_2500_nm": 29}, "ground_state": {"method": "r²SCAN", "program": "dft", "energy_above_hull_meV_per_atom": 2, "magnetic_order": "none"}, "notes_on_the_results": {"notes": ["The free electrons' plasma energy is 3.08 eV (3.8 along a, 2.6 along b and 2.6 along c). The plasmon is given for light polarised along a, where the crystal conducts best. That polarisation's ε₁ first rises through zero at 1.48 eV, but with an ε₂ of 15 that is too damped to count as a plasmon. The lowest zero that is sharp, or has little loss, is the plasmon at 16.54 eV.", "For light polarised along a, the ε₂ of the transitions between bands is already over 1 at 0.3 eV, the lowest energy that is looked at, so no onset is given. A clear window, in which it stays under 1 just above the plasmon, is looked for only where the plasmon lies under 5 eV.", "At 633 nm, by axis, ε is 4.9 + 14i along a, 1.7 + 25i along b and 1.7 + 25i along c. Depending on the polarisation, it reflects 43% along a, 56% along b and 56% along c, a contrast of 13 points.", "The absorption of a small sphere of it in water has no strong, clear peak between 0.5 and 5 eV, but rises to 49 μm² per μm³ by 5 eV. The sphere's plasmon needs ε₁ near −3.5 and a small ε₂.", "From 0.60 eV to 1.47 eV, ε₁ is negative for one polarisation and positive for another, and that is the widest of several such stretches. But to count as hyperbolic it has to be larger in size than ε₂ in both, and no such range is 0.05 eV wide. Within that stretch it comes nearest at 0.80 eV, where ε is −13 + 26i along a, 11 + 36i along b and 15 + 30i along c."]}, "run_times": {"this_property": ["r²SCAN single point with independent-particle optics (9 atoms, 420 k-points, 210-point k-mesh for the optics, 130 bands, k·p interpolation between the k-points): 79 s on 4 vCPUs (AMD EPYC)."]}}